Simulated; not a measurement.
{"formula": "EuHBr", "space_group": "P4/nmm", "property": "phonon spectrum", "method": {"name": "harmonic phonons by finite displacements in r²SCAN", "program": "The DFT code for the forces and phonopy 4.13 for the interpolation, with our own scripts for the force constants and sums", "known_error": "In our tests of r²SCAN on magnetic insulators, mostly with a U, the highest optical frequency at Γ, without any longitudinal shift, was typically 1% from the measured one and at worst 35% (17 crystals), and the entropy, which lacks the spins' part, up to 22% too low (4)."}, "notes": ["The force constants are from frozen waves at 8 distinct wavevectors, on a superlattice that is at least 11 Å across.", "The LO–TO splitting is from Born charges and ε∞ found by perturbation theory with PBEsol+U, on the crystal as relaxed in PBEsol+U, with a U of 8.8 eV on Eu, so the longitudinal modes and the highest frequency are less sure than the rest.", "The optical frequencies at Γ are without the shift of the longitudinal modes.", "The sums over the modes are given whether or not the crystal survives to each temperature, and leave out anharmonicity, thermal expansion and the spins' part.", "An instability between the calculated wavevectors could be missed, as could a weak one to a uniform strain.", "The Debye temperature is that of a Debye spectrum with the same mean frequency, and can lie far from the usual one, which rests on the sound waves.", "The dispersion's lines are in the reciprocal axes of the conventional cell, and run from Γ up to the wave that doubles the primitive cell. A point with * is interpolated, which is least sure for the lowest branches, and can make a real mode imaginary. At ζ = 0 the longitudinal modes have their shift for that direction.", "The remaining notes are on the crystal's structure and ground state.", "r²SCAN can make the volume of a compound of divalent Eu 5% too small.", "r²SCAN puts europium's filled 4f states too high, so the real gap may be much wider than r²SCAN's.", "r²SCAN can choose the wrong magnetic order, or give one to a crystal that really has none."], "structure": {"origin_choice": 2, "cell": {"a": 4.138, "c": 7.271}, "sites": [["Eu", "2c", 0.25, 0.25, 0.1841], ["H", "2a", 0.75, 0.25, 0], ["Br", "2c", 0.25, 0.25, 0.6541]], "relaxed_in": "r²SCAN", "starting_structure": "a calculated one from the Open Quantum Materials Database"}, "values": {"has_imaginary_modes": false, "highest_frequency_cm-1": 1013, "optical_frequencies_at_gamma_cm-1": [75, 75, 80, 83, 107, 107, 125, 125, 128, 782, 782, 871, 876, 876, 936], "highest_longitudinal_frequency_at_gamma_cm-1": 1013, "frequencies_at_zone_boundary_cm-1": {"Z": [39, 39, 46, 60, 60, 64, 111, 111, 122, 124, 124, 128, 782, 782, 871, 876, 876, 1004], "X": [53, 53, 80, 80, 91, 91, 102, 102, 109, 109, 132, 132, 832, 832, 871, 871, 882, 882], "R": [57, 57, 76, 76, 81, 81, 102, 102, 123, 123, 129, 129, 832, 832, 866, 866, 881, 881], "M": [66, 66, 76, 76, 97, 97, 105, 105, 109, 109, 133, 133, 782, 782, 858, 858, 937, 937], "A": [71, 71, 86, 86, 90, 90, 97, 97, 120, 120, 129, 129, 782, 782, 858, 858, 927, 927]}, "dispersion_cm-1": {"(ζ, 0, 0)": {"ζ = 0": [0, 0, 0, 75, 75, 80, 83, 107, 125, 125, 128, 131, 782, 871, 876, 876, 881, 936], "ζ = 1/8*": [22, 22, 35, 70, 77, 79, 90, 106, 123, 124, 125, 134, 786, 870, 873, 876, 882, 928], "ζ = 1/4*": [40, 45, 66, 68, 71, 80, 104, 105, 116, 117, 125, 136, 796, 865, 868, 874, 882, 911], "ζ = 3/8*": [49, 60, 65, 76, 84, 92, 102, 105, 109, 116, 124, 136, 813, 851, 870, 872, 880, 894], "ζ = 1/2": [53, 53, 80, 80, 91, 91, 102, 102, 109, 109, 132, 132, 832, 832, 871, 871, 882, 882]}, "(ζ, ζ, 0)": {"ζ = 0": [0, 0, 0, 75, 75, 80, 83, 107, 125, 125, 128, 131, 782, 871, 876, 876, 881, 936], "ζ = 1/8*": [29, 30, 50, 69, 76, 81, 93, 107, 121, 121, 126, 134, 782, 865, 869, 881, 888, 922], "ζ = 1/4": [49, 53, 64, 74, 92, 93, 100, 108, 108, 113, 129, 130, 782, 834, 864, 883, 906, 908], "ζ = 3/8*": [59, 63, 70, 85, 90, 98, 102, 108, 112, 113, 126, 132, 782, 798, 860, 864, 927, 927], "ζ = 1/2": [66, 66, 76, 76, 97, 97, 105, 105, 109, 109, 133, 133, 782, 782, 858, 858, 937, 937]}, "(0, 0, ζ)": {"ζ = 0": [0, 0, 0, 75, 75, 83, 107, 107, 120, 125, 125, 128, 782, 782, 871, 876, 876, 1013], "ζ = 1/8*": [13, 13, 14, 73, 73, 81, 107, 107, 120, 125, 125, 128, 782, 782, 871, 876, 876, 1011], "ζ = 1/4*": [24, 24, 28, 69, 69, 76, 109, 109, 121, 125, 125, 128, 782, 782, 871, 876, 876, 1008], "ζ = 3/8*": [34, 34, 40, 63, 63, 69, 110, 110, 122, 124, 124, 128, 782, 782, 871, 876, 876, 1005], "ζ = 1/2": [39, 39, 46, 60, 60, 64, 111, 111, 122, 124, 124, 128, 782, 782, 871, 876, 876, 1004]}}, "density_of_states": {"bin_width_cm-1": 100, "percent_of_modes": [36, 30, 0, 0, 0, 0, 0, 5, 22, 6, 0]}, "mean_frequency_cm-1": 349, "mean_frequency_by_element_cm-1": {"Eu": 86, "H": 860, "Br": 102}, "debye_temperature_of_the_mean_frequency_K": 670, "widest_gap_cm-1": 644, "branch_groups": [{"branches": 12, "range_cm-1": [0, 137], "kinetic_energy_percent": {"Br": 50, "Eu": 50}}, {"branches": 6, "range_cm-1": [781, 1013], "kinetic_energy_percent": {"H": 100}}], "zero_point_energy_meV_per_atom": 64.9, "vibrational_free_energy_meV_per_atom": {"50 K": 64, "100 K": 59, "200 K": 38, "298 K": 10, "600 K": -114, "1000 K": -332}, "vibrational_entropy_J_per_K_mol_atoms": {"50 K": 5.5, "100 K": 14.0, "200 K": 24.7, "298 K": 31.7, "600 K": 46.2, "1000 K": 58.0}, "isochoric_heat_capacity_J_per_K_mol_atoms": {"50 K": 9.5, "100 K": 14.2, "200 K": 16.6, "298 K": 18.7, "600 K": 22.4, "1000 K": 23.9}, "isochoric_specific_heat_at_298_K_J_per_g_K": 0.24, "mean_on_site_force_constant_N_per_m": {"Eu": 80, "H": 44, "Br": 53}, "rms_displacement_along_one_axis_at_298_K_Å": {"Eu": 0.104, "H": 0.159, "Br": 0.113}, "rms_displacement_along_one_axis_at_0_K_Å": {"Eu": 0.039, "H": 0.141, "Br": 0.048}, "rms_displacement_by_axis_at_298_K_Å": {"Eu": {"c": 0.123, "perpendicular to c": 0.093}, "H": {"c": 0.161, "perpendicular to c": 0.158}, "Br": {"c": 0.123, "perpendicular to c": 0.108}}}, "ground_state": {"method": "r²SCAN", "program": "dft", "energy_above_hull_meV_per_atom": 0, "magnetic_order": "ferromagnetic"}, "notes_on_the_results": {"notes": ["The zone's boundary is listed only where a wave doubles the cell. The softest mode there has 82% of its kinetic energy on Eu and 17% on Br, and moves the atoms mostly perpendicular to c.", "The forces are those of its calculated ferromagnetic order at 0 K."]}, "run_times": {"this_property": ["r²SCAN single point (6 atoms, 512 k-points, spin-polarised): 27 s on 4 vCPUs (AMD EPYC).", "r²SCAN single point, 25 runs (spin-polarised): from 22 s (6 atoms, 512 k-points) to 2.2 min (24 atoms, 128 k-points) on 16 vCPUs (AMD EPYC), summing to 23 min.", "PBEsol+U single point, 2 runs (6 atoms, spin-polarised): 5 s (64 k-points) and 11 s (300 k-points) on 4 vCPUs (AMD EPYC).", "PBEsol+U relaxation (6 atoms, 64 k-points, spin-polarised, 6 steps): 12 s on 4 vCPUs (AMD EPYC).", "PBEsol+U single point with band energies, 3 runs (6 atoms, 300 k-points, spin-polarised): from 10 s (bands at 10 k-points) to 16 s (bands at 69 k-points) on 4 vCPUs (AMD EPYC), summing to 40 s.", "PBEsol+U DFPT permittivity and Born charges with their ground state (6 atoms, 128 k-points, 128-point k-mesh for the field's response in a reduced basis, 1,008-point k-mesh for the sum of the electric susceptibility, spin-polarised): 2.8 min on 4 vCPUs (AMD EPYC).", "phonopy, phonon spectrum and thermal properties from given force constants (6 atoms): 1 s on 4 vCPUs (AMD EPYC).", "phonopy, phonon density of states from given force constants (6 atoms): 1 s on 4 vCPUs (AMD EPYC).", "phonopy, phonon dispersion from given force constants (6 atoms): 2 s on 4 vCPUs (AMD EPYC).", "Together these used 6.5 vCPU-hours."]}}